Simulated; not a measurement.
{"material": "amorphous Al₂₉Hf₂₈La₂₇Y₁₆ oxide", "family": "amorphous high-κ oxides", "design": {"base": "Hf", "second": "La", "second_percent": 27, "third": "Al", "third_percent": 29, "fourth": "Y", "fourth_percent": 16, "nitrogen": 0}, "nominal_atomic_percent": {"Al": 10.98, "Hf": 10.61, "La": 10.23, "O": 62.12, "Y": 6.06}, "method": "One cell of this glass, which learned potentials quenched from the melt and DFT then relaxed. One cell's values scatter about the glass's. Springs kept the hot anions from pairing. So fast a quench leaves more disorder than a real glass has, and the composition may really crystallise or unmix. VASP then calculated the cells in r²SCAN+rVV10 at one k-point, without spin. A cell counts as relaxed if no force is over 0.15 eV/Å. A learned potential proposes how the ions follow a strain or a field, and directions in which it slides are pinned. That can leave one cell's modulus a fifth too high. The moduli are Voigt's averages, an upper bound. Neighbours are counted within 1.32 times the cation's usual distance to its three nearest anions, and their means are over the cations. The mean bond length averages each kind of bond's median. The formation energy is from the elements' crystals and molecules, whose runs had their own cutoff and k-meshes, with no correction. The electrons' responses are plain r²SCAN's. The spectrum is of independent electrons on a finer mesh, with the empty bands raised by HSE06's shift. Tauc's line is fitted where α is 30,000 to 200,000 per cm, and no gap is given where it ends well below the cells' lowest transitions. The index is at 633 nm, from ε∞ in a finite field, with that spectrum's dispersion.", "check_against_measurements": {"summary": "Against measurements on dense films and bulk glasses of oxides and oxynitrides, this method's mean error, and its root-mean-square error in a change, were: density 1% low and 5% (45 cases); Young's modulus 18% low and 21% (29 cases); index 1% high and 3% (34 cases); dielectric constant κ 3% low and 37% (76 cases); Tauc gap 13% low and 23% (31 cases, and 1 with no value). Over amorphous materials of all sorts, they were 1% high and 2% for 50 bond lengths, and 1% high and 13% for 53 coordination numbers. No formation energy or thermal conductivity was compared.", "properties": {"density": {"bar": "met", "least_change_taken_as_resolved": "12%"}, "Young's modulus": {"bar": "missed, with an error in a change of 21% (23% among films), against a bar of 11% and 64% for predicting no change", "least_change_taken_as_resolved": "26%"}, "refractive index": {"bar": "missed, with an error in a change of 4.1% among films, against a bar of 3.5% and 19% for predicting no change", "least_change_taken_as_resolved": "7%"}, "dielectric constant κ": {"bar": "missed, with an error in a change of 37% (45% among films), against a bar of 15% and 90% for predicting no change", "least_change_taken_as_resolved": "57%"}, "Tauc gap": {"bar": "missed, with an error in a change of 23%, against a bar of 9% and 39% for predicting no change", "least_change_taken_as_resolved": "26%"}, "mean bond length": {"bar": "missed, with an error in a change of 2.7% among films, against a bar of 2% and 22% for predicting no change", "least_change_taken_as_resolved": "4%"}, "mean coordination number": {"bar": "missed, with an error in a change of 13% (15% among films), against a bar of 10% and 69% for predicting no change", "least_change_taken_as_resolved": "17%"}}}, "atoms_in_the_cell": {"Al": 11, "Hf": 11, "La": 9, "O": 61, "Y": 6}, "density_g_per_cm3": 6.188, "youngs_modulus_gpa": 95.773, "mean_coordination": 5.73, "mean_bond_length_angstrom": 2.172, "formation_energy_ev_per_atom": -3.623, "bulk_modulus_gpa": 94.345, "shear_modulus_gpa": 35.983, "failures": [], "structure_from_the_learned_potential": {"cubic_cell_side_angstrom": 11.075, "positions_angstrom": {"Al": [[5.568, 9.514, 10.742], [3.481, 3.62, 8.105], [6.955, 7.767, 8.254], [6.369, 2.453, 8.331], [9.691, 1.598, 6.387], [0.268, 4.497, 10.301], [10.854, 9.889, 11.048], [9.177, 4.769, 4.312], [0.533, 3.022, 3.508], [3.092, 4.99, 0.039], [0.005, 1.764, 0.079]], "Hf": [[0.445, 10.07, 5.453], [0.816, 3.622, 6.267], [0.04, 5.951, 1.778], [8.024, 7.932, 0.567], [2.553, 7.578, 3.833], [1.367, 7.375, 6.85], [10.315, 7.482, 9.463], [1.775, 0.227, 2.304], [5.213, 8.417, 5.537], [6.865, 2.424, 4.215], [3.425, 9.556, 8.079]], "La": [[8.584, 4.79, 8.03], [8.476, 7.883, 4.509], [5.356, 10.642, 2.646], [3.406, 1.086, 5.416], [9.214, 0.18, 2.767], [7.194, 10.85, 6.364], [8.259, 0.413, 9.825], [8.045, 3.726, 0.931], [3.829, 1.411, 10.759]], "O": [[3.474, 1.326, 2.988], [3.082, 10.128, 1.34], [0.766, 8.683, 10.297], [10.501, 3.673, 4.694], [4.041, 9.222, 10.0], [5.899, 8.631, 1.171], [10.206, 3.07, 7.238], [4.209, 8.592, 3.517], [2.225, 2.628, 7.366], [9.9, 7.021, 0.489], [9.271, 9.325, 10.532], [7.347, 8.472, 6.649], [10.699, 7.967, 7.569], [9.639, 9.955, 4.803], [8.4, 8.91, 2.234], [0.47, 2.833, 9.817], [6.094, 6.837, 4.522], [1.916, 10.504, 4.23], [8.515, 1.489, 5.081], [5.778, 0.114, 0.164], [3.842, 3.666, 0.89], [1.084, 5.487, 6.477], [10.691, 5.536, 9.071], [8.09, 3.848, 3.296], [9.239, 0.48, 7.665], [7.049, 1.412, 2.534], [9.399, 1.665, 0.685], [8.356, 5.455, 5.695], [4.04, 6.487, 0.115], [6.52, 0.702, 8.348], [8.428, 7.039, 9.099], [4.709, 2.644, 8.841], [5.098, 8.21, 7.713], [6.527, 9.547, 4.419], [1.409, 7.455, 2.14], [1.944, 2.994, 4.652], [9.834, 6.085, 3.343], [3.518, 5.952, 3.2], [6.837, 8.803, 9.79], [10.184, 4.362, 0.602], [1.405, 5.543, 0.143], [6.409, 6.024, 7.97], [1.622, 1.539, 0.766], [10.915, 0.298, 10.108], [3.274, 7.54, 5.777], [7.569, 3.029, 9.549], [6.821, 3.196, 6.775], [2.542, 7.662, 8.465], [2.882, 0.302, 8.873], [0.095, 10.277, 1.623], [0.298, 1.017, 6.073], [4.098, 4.846, 7.046], [2.986, 4.638, 9.412], [1.118, 4.311, 2.52], [7.203, 6.158, 1.185], [1.563, 9.858, 7.132], [0.134, 1.419, 3.06], [0.827, 8.078, 4.98], [5.626, 0.998, 4.897], [4.366, 10.205, 6.355], [5.301, 3.726, 4.178]], "Y": [[5.921, 5.058, 5.894], [2.562, 8.221, 0.278], [0.882, 0.945, 8.309], [4.323, 6.365, 8.719], [5.392, 6.802, 2.276], [3.392, 3.74, 3.013]]}}, "structure_relaxed_by_dft": {"cubic_cell_side_angstrom": 11.044, "positions_angstrom": {"Al": [[5.551, 9.484, 10.722], [3.461, 3.605, 8.081], [6.923, 7.742, 8.23], [6.353, 2.451, 8.298], [9.681, 1.585, 6.363], [0.301, 4.501, 10.253], [10.821, 9.86, 11.026], [9.157, 4.764, 4.305], [0.525, 3.021, 3.486], [3.087, 4.964, 0.057], [0.008, 1.787, 0.081]], "Hf": [[0.411, 10.007, 5.464], [0.811, 3.586, 6.249], [0.035, 5.957, 1.764], [7.994, 7.904, 0.534], [2.529, 7.597, 3.822], [1.375, 7.333, 6.83], [10.295, 7.488, 9.411], [1.764, 0.213, 2.298], [5.199, 8.4, 5.516], [6.845, 2.431, 4.224], [3.421, 9.513, 8.065]], "La": [[8.57, 4.784, 8.008], [8.442, 7.857, 4.474], [5.335, 10.632, 2.644], [3.359, 1.046, 5.41], [9.175, 0.17, 2.759], [7.2, 10.814, 6.332], [8.251, 0.421, 9.799], [8.005, 3.716, 0.921], [3.821, 1.406, 10.738]], "O": [[3.455, 1.305, 2.99], [3.078, 10.106, 1.315], [0.768, 8.671, 10.258], [10.465, 3.657, 4.679], [4.04, 9.166, 9.974], [5.883, 8.596, 1.17], [10.168, 3.056, 7.222], [4.201, 8.591, 3.521], [2.234, 2.59, 7.33], [9.874, 7.007, 0.462], [9.24, 9.31, 10.494], [7.291, 8.433, 6.613], [10.679, 8.004, 7.518], [9.57, 9.932, 4.827], [8.379, 8.894, 2.21], [0.479, 2.832, 9.771], [6.081, 6.819, 4.497], [1.879, 10.421, 4.211], [8.495, 1.489, 5.065], [5.775, 0.115, 0.165], [3.849, 3.651, 0.908], [1.091, 5.446, 6.483], [10.693, 5.551, 9.03], [8.049, 3.863, 3.302], [9.253, 0.457, 7.642], [7.032, 1.419, 2.534], [9.367, 1.656, 0.68], [8.347, 5.454, 5.696], [4.049, 6.451, 0.123], [6.515, 0.699, 8.316], [8.407, 7.038, 9.06], [4.699, 2.637, 8.811], [5.076, 8.156, 7.692], [6.522, 9.534, 4.394], [1.392, 7.463, 2.131], [1.936, 2.98, 4.63], [9.808, 6.076, 3.333], [3.489, 5.959, 3.192], [6.813, 8.769, 9.763], [10.171, 4.354, 0.574], [1.416, 5.559, 0.146], [6.395, 5.993, 7.978], [1.623, 1.553, 0.774], [10.893, 0.305, 10.1], [3.249, 7.531, 5.768], [7.537, 3.041, 9.525], [6.804, 3.182, 6.733], [2.528, 7.622, 8.461], [2.884, 0.288, 8.87], [0.089, 10.231, 1.631], [0.312, 1.012, 6.04], [4.076, 4.843, 7.034], [2.951, 4.592, 9.405], [1.108, 4.322, 2.512], [7.184, 6.114, 1.146], [1.584, 9.84, 7.107], [0.133, 1.414, 3.049], [0.792, 8.032, 4.968], [5.599, 1.01, 4.899], [4.374, 10.168, 6.345], [5.286, 3.746, 4.166]], "Y": [[5.899, 5.061, 5.887], [2.552, 8.177, 0.268], [0.886, 0.916, 8.29], [4.318, 6.332, 8.735], [5.371, 6.768, 2.266], [3.382, 3.736, 3.028]]}}, "run_times": ["melt and quench on the learned potential PET-MAD-S 1.6 (with VASP's single points, to correct its pressure), 6 runs (98 to 103 atoms): 7,293 to 8,523 s each on 4 vCPUs (AMD EPYC).", "r²SCAN+rVV10 relaxation in VASP, 6 runs (98 to 103 atoms): 400 to 945 s each on 16 vCPUs (AMD EPYC, Intel Xeon).", "r²SCAN response to a field in VASP, 4 runs (100 to 103 atoms): 1,163 to 4,475 s each on 16 vCPUs (AMD EPYC, Intel Xeon).", "r²SCAN+rVV10 force constants in VASP, 4 runs (100 to 103 atoms): 580 to 1,592 s each on 16 vCPUs (AMD EPYC).", "r²SCAN+rVV10 elastic constants in VASP, 6 runs (98 to 103 atoms): 1,276 to 3,318 s each on 16 vCPUs (AMD EPYC, Intel Xeon).", "HSE06 levels in VASP, 4 runs (100 to 103 atoms): 330 to 395 s each on 16 vCPUs (AMD EPYC, Intel Xeon).", "r²SCAN optical spectrum in VASP, 4 runs (100 to 103 atoms): 785 to 1,148 s each on 16 vCPUs (AMD EPYC, Intel Xeon)."]}